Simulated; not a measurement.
{"formula": "Na4CoO3", "space_group": "Cc", "property": "band gap and magnetic moments under pressure", "method": {"name": "r²SCAN+U (U = 2.3 eV on Co), from cells of slightly less and more volume with the shape and atoms relaxed, at 0 K", "program": "dft", "known_error": "In our tests of r²SCAN on nine mostly stiff crystals without moments, the gap's dE/d ln V was on average 1.0 eV from the measured one and its dE/dP 7 meV per GPa, though a soft crystal's error per GPa can be many times that, and those tests say nothing of a magnet's slopes."}, "notes": ["The remaining notes are on the crystal's structure and ground state.", "In our tests on oxides, the gap in r²SCAN with a U missed measured ones by 0.5 eV on average, and was about as often too wide as too narrow.", "r²SCAN+U can choose the wrong magnetic order, or give one to a crystal that really has none."], "caution": "The crystal's structure or ground state is in some doubt; see the notes after the results.", "values": {"gap_slope_with_pressure_meV_per_GPa": 53.7, "gap_slope_with_log_volume_eV": -2.74, "least_direct_gap_slope_with_log_volume_eV": -2.65, "log_moment_slope_with_log_volume": 0.01, "hydrostatic_bulk_modulus_GPa": 50.9}, "structure": {"cell": {"a": 10.946, "b": 5.72, "c": 8.093, "beta": 113.68}, "sites": [["Na", "4a", 0, 0.158, 0], ["Na", "4a", 0.1002, 0.2877, 0.7187], ["Na", "4a", 0.1764, 0.1646, 0.4034], ["Na", "4a", 0.4035, 0.1555, 0.8143], ["Co", "4a", 0.2726, 0.3536, 0.1199], ["O", "4a", 0.1048, 0.4946, 0.9773], ["O", "4a", 0.2226, 0.0508, 0.1622], ["O", "4a", 0.4365, 0.4916, 0.2094]], "relaxed_in": "r²SCAN+U (U = 2.3 eV on Co)", "starting_structure": "a measured one from the Crystallography Open Database"}, "ground_state": {"method": "r²SCAN+U", "program": "dft", "energy_above_hull_meV_per_atom": 0, "band_gap_eV": 1.93, "magnetic_order": "antiferromagnetic"}, "notes_on_the_results": {"notes": ["With 2% less and more volume (steps of 0.02 in ln V), and the shape and atoms relaxed, in the same magnetic order, the pressure changes by +1.06 and −0.98 GPa, which is a bulk modulus of 50.9 GPa. Each 1% of volume changes a by 0.39%, b by 0.22% and c by 0.43%, and the angles too.", "The r²SCAN+U gap changes by +55 meV when squeezed and by −54 meV when stretched, so dE/d ln V is −2.74 eV and dE/dP is 53.7 meV per GPa.", "The least direct gap changes by +54 meV when squeezed and by −53 meV when stretched, so its dE/d ln V is −2.65 eV and its dE/dP is 52.1 meV per GPa.", "The integral of the spin density's size, which is 0.40 μB per atom, changes by −0.02% when squeezed and by +0.02% when stretched, so d ln m/d ln V is 0.01.", "The remaining notes are on the crystal's structure and ground state.", "The crystal's relaxation moved far from the starting structure."]}, "run_times": {"this_property": ["r²SCAN+U relaxation in a fixed cell, 7 runs (32 atoms, 96 k-points, spin-polarised): from 62 s (2 steps) to 2.2 min (5 steps) on 16 vCPUs (AMD EPYC), summing to 11 min.", "r²SCAN+U single point with band energies, 3 runs (32 atoms, 96 k-points, bands at 54 k-points, spin-polarised): 51 to 83 s each on 16 vCPUs (AMD EPYC), summing to 3.3 min.", "Together these used 3.8 vCPU-hours."]}}